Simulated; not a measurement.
{"formula": "Ge4Te3Se", "space_group": "R3m", "property": "point defect", "of": {"defect": "Se vacancy"}, "method": {"name": "HSE06 supercell at one k-point, with the atoms held where r²SCAN+rVV10 left them after a search in PBEsol, and corrected for its size", "program": "VASP 6.6.1, with our DFT code for the band gap and the permittivities, our DFT code for the step to the valence-band top, and pydefect 0.10.1 for the correction", "known_error": "Seven anion vacancies' levels were 0.5 eV from measured ones on average. Any check of this hybrid's levels against measurement, here or in the notes, used r²SCAN's step from the supercell's highest filled level to the valence-band top. None was repeated with the hybrid's own step, which is used here. That step is calculated in our DFT code, and is taken to be the same in VASP. At its one k-point the perfect supercell has relaxed to a structure that differs by 0.06 Å (root mean square) from the crystal's own cell. The band edges are that cell's, and the supercell's may differ, so the levels' places in the gap are less sure."}, "notes": ["Charges from +2 to 0 were calculated, in a supercell of 48 atoms whose images lie 10.2 Å apart. There, at one mean-value k-point, away from Γ, VASP relaxed eight defect structures with PBEsol, and then, with r²SCAN+rVV10, the best at each charge that the defect held. A relaxation stops, often at its first step in the second functional, once it is predicted to gain under 4 meV more in the first or 8 meV in the second, and that gain is counted. One that runs out of steps may have up to 50 meV left. The size correction (after Kumagai and Oba) uses a static permittivity of 38 to 106 by axis, from our DFT code's perturbation theory with r²SCAN. That functional gives this crystal a direct gap of only 0.35 eV, so the permittivity is a rough one, from a coarse k-mesh that avoids the points of high symmetry.", "Only the nearest neighbours are listed, so longer bonds may be left out.", "The remaining notes are on the crystal's structure and ground state.", "The ground state's two gaps alone don't show whether spin–orbit coupling has inverted the bands."], "caution": "Some of these results are doubtful; see the notes after them.", "structure": {"cell": {"a": 8.236, "c": 10.785}, "sites": [["Ge", "3a", 0, 0, 0], ["Ge", "9b", 0.1575, 0.8425, 0.3335], ["Te", "9b", 0.1664, 0.8336, 0.802], ["Se", "3a", 0, 0, 0.4559]], "relaxed_in": "r²SCAN+rVV10", "starting_structure": "an ordered model of a disordered alloy, made by putting other elements into a structure from the Materials Project or the Crystallography Open Database and relaxing it with the learned potential PET-OMat"}, "values": {"host_band_gap_eV": 0.48, "stable_charges": null, "transition_levels": [{"charges": "+2/0", "above_valence_band_eV": 0.1, "below_conduction_band_eV": 0.39}]}, "ground_state": {"method": "r²SCAN+rVV10", "program": "our DFT code", "energy_above_hull_meV_per_atom": 47, "magnetic_order": "none"}, "notes_on_the_results": {"notes": ["VASP then ran HSE06 on three of the defect's structures and on the perfect cell, with the atoms held. Those are the states that were stable in r²SCAN or might become so, and the hybrid hasn't tested any other charge. The valence-band top is the perfect cell's highest level, moved by HSE06's own step from its k-point to the true top, and the gap of 0.5 eV is HSE06's by our DFT code. These values leave out spin–orbit coupling, which narrows the ground state's gap by 0.06 eV. The step from the perfect cell's highest filled level to the valence-band top is 0.15 eV, by two HSE06 runs in our DFT code on r²SCAN+rVV10's structures: the perfect supercell at its one k-point, and the crystal's own cell on a k-mesh. Having only one k-point shifts that level, usually downwards through the exact exchange, and counting the step from it cancels that error.", "The study in r²SCAN has these doubts. A separate search, for the crystal's doping limits, found this defect lower, with a formation energy at the valence-band top of 0.97 eV at a charge of −2 and 0.93 eV at −3. So which charges are stable isn't settled, nor is any level or energy that this undercuts. The hybrid ran only on its structures, so a level beside a charge of −2 and −3 isn't settled here either.", "As the Fermi level rises through the gap, the defect's charge seems to go from +2 to 0. (+2/0) lies 0.10 eV above the valence-band top and 0.39 eV below the conduction-band bottom. It takes more than one electron at once (negative U), and there the charge +1 lies 0.14 eV higher. No negative state was found to be stable in the gap.", "Counting from the valence-band top, the study from r²SCAN+rVV10's energies, in the same gap, has no level in the gap.", "At a charge of +2, one Ge atom nearby moves 1.8 Å, and then has 3 Te at 2.78 to 2.86 Å and 4 Ge at 2.89 to 3.13 Å, while 2 other Ge atoms move 1.0 to 1.1 Å towards the site. At a charge of 0, one Ge atom nearby moves 1.1 Å towards the site, and then has 3 Te at 2.78 to 3.32 Å and 2 Ge at 2.83 Å, while one other Ge atom moves 0.8 Å towards the site.", "No run was made at a negative charge, since the search stops where PBEsol shows no level of the defect's own for more electrons, so such a state isn't ruled out. That near the valence-band top, and at so high a charge, (+2/0) may not lie in the gap at all, given the error of the correction for the cell's size.", "The remaining notes are on the crystal's structure and ground state.", "In r²SCAN+rVV10, a gap as narrow as this crystal's is often half the real one, or less."]}, "run_times": {"this_property": ["Our DFT code, r²SCAN single point, 2 runs (8 atoms): 6 s (54 k-points) and 7 s (196 k-points) on 4 vCPUs (AMD EPYC).", "Our DFT code, r²SCAN single point with band energies, 4 runs (8 atoms, 108 k-points): from 9 s (bands at 28 k-points) to 20 s (bands at 101 k-points) on 4 vCPUs (AMD EPYC), summing to 49 s.", "Our DFT code, HSE06 single point with band energies (8 atoms, 80 k-points, bands at 3 k-points): 69 s on 16 vCPUs (AMD EPYC).", "Our DFT code, r²SCAN DFPT permittivity and Born charges with their ground state (8 atoms, 50 k-points): 2.4 min on 4 vCPUs (AMD EPYC).", "Our DFT code, r²SCAN DFPT Γ-point phonons with their ground state (8 atoms, 50 k-points): 22 s on 16 vCPUs (AMD EPYC).", "pydefect, finite-size charge corrections, 9 runs: 2 s each on 4 vCPUs (Intel Xeon), summing to 18 s.", "Our DFT code, HSE06 single point of the perfect supercell for the step to the valence-band top (48 atoms, 1 k-point): 14 s on 16 vCPUs (Intel Xeon).", "Our DFT code, HSE06 single point with band edges for the step to the valence-band top (8 atoms, 125 k-points): 15 s on 16 vCPUs (Intel Xeon).", "Its runs, timed or not, include those on the perfect crystal, and the semilocal search for the defect's structures."]}}